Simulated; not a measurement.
{"fragment": "SiH3SiHSiH3", "formula": "Si3H7", "covered_by": "iPr-dad*, 1 in the cell, or 0.7 a nm²", "abbreviations": {"iPr-dad": "1,4-diisopropyl-1,4-diazabutadiene, C8H16N2"}, "face": "CoSi₂(111)", "about": "Part of a network of reactions for the thermal atomic layer deposition of CoSi2 on itself. The slab was cut from the crystal at rev-vdW-DF2's lattice (a = 5.349 Å), and is 10.7 Å thick, with its lowest 50% of atoms held and Si outermost. In rev-vdW-DF2 it had the lowest surface energy of 18 endings of 9 low-index faces that aren't polar, each in its smallest cell, at chemical potentials midway between those of the film's equilibria with its two neighbouring solids. In rev-vdW-DF2's tests of this slab with Cl, CO and an adatom, a finer k-mesh than the energies' moved an energy of adsorption by up to 0.02 eV (1.6%), a wider cell (where the site was the same) by 0.01 eV (1.2%), and more held layers by 0.09 eV (7.5%), where the percentages are of those energies' mean size.", "method": "Plane-wave PAW DFT in our DFT code. rev-vdW-DF2 made the structures and vibrations, from starts that learned potentials proposed, and r²SCAN+rVV10, optB88-vdW and RPBE are single points on those structures. optB88-vdW is close kin to rev-vdW-DF2, so their agreement shows little. RPBE has no dispersion, so it binds large fragments too weakly, to the slab and to each other. A star marks what is adsorbed. Energies are electronic, with no zero-point energy unless they say so. PET-MAD ran with D3 dispersion. The slab is Co48Si96, with its lowest 72 atoms held, in a cell of 1.49 nm² by 27.5 Å, with a dipole correction. Its k-mesh is 2×2 shifted for structures and 3×3 shifted for energies, which are extrapolated from a Gaussian smearing of 0.2 eV. Each energy had a search for lower electronic states. rev-vdW-DF2's also tested for a magnet, and the other methods have spin only where it found one. In a bond or a structure the slab's atoms are marked (s) and the layer's (l), and z is from the slab's highest atom under the layer alone. Atoms count as bonded within 1.22 times the sum of their covalent radii plus 0.1 Å, and hollows of different stacking aren't told apart. Wavenumbers are with the slab held still, so by the reduced mass the stretch of a bond to one of its atoms is too low, by up to about half where that atom is much the lighter. The layer is held still too, so the stretch of a heavy atom's bond to one of its light atoms can be several times too low. The layer's copies are spectators, and whatever the equation names is added to them. Every structure has that same count, which stay whole on the slab but are arranged anew, and its energy is taken against the layer alone, as its own search arranged it, which needn't be the lowest way. What is added can squeeze the spectators into the rest of a small cell, which can cost more than on a wide face at this coverage. Only a metal atom that is added, bare or in a complex, may bond to spectators, and not if one of its ligands is their like. Any other bond to one counts as another species, and so as another step. Whether such a layer would form, or last at a process's temperature, isn't tested here.", "the_layer_alone_in_rev-vdW-DF2": {"copies_by_their_bonds": {"N to 1 Co and 1 Si (×2)": 1}}, "known_errors": ["Against 9 binding energies of H, O and small molecules on Ru, Rh and Ir, derived from measurements, the mean absolute error was 0.33 eV (29% of the mean size) in rev-vdW-DF2, 0.49 (43%) in r²SCAN+rVV10, 0.33 (29%) in optB88-vdW and 0.29 (25%) in RPBE. In rev-vdW-DF2, all of them were too strong. RPBE's error is mostly that of NH₃ and two alkanes, which it binds too weakly or not at all. In rev-vdW-DF2, 7 differences between them of over 0.2 eV (0.61 on average) were 25% off, and 100% had the right sign. So rev-vdW-DF2 missed our pass mark (0.2 eV and 25%, with differences under 50% off and 85% right in sign). Trends between faces are barely tested. No measured case had a halogen, a precursor or a large ligand, or was on Mo or a compound.", "That check is of clean faces. Among spectators only two values were checked, water's binding among O on Ru and CO's barrier to burning among O on Rh (with 0.44 of a layer, against the measured 0.5), and the mean absolute error was 0.18 eV (20% of the mean size) in rev-vdW-DF2, 0.33 (37%) in r²SCAN+rVV10, 0.18 (21%) in optB88-vdW and 0.27 (30%) in RPBE. These are too few for a pass.", "A lower arrangement may exist. A fragment that is no step's reactant has seldom had such a start.", "Of 161 random states and tops on covered faces, a search twice as long from another seed found one lower by over 0.1 eV for 29 (18%), by 1.12 eV at most, and only a higher one for 25. It found one for 1 of the 2 that had none.", "In 14 random cases with no spin in the narrower cells, VASP's r²SCAN+rVV10 gave the saddles' heights over their two ends within 0.008 eV of this program's on average (1.0% of their mean size), and 0.04 eV at worst."], "search": "The learned potential PET-MAD relaxed 68 starts, and then 32 changes to the lowest. Some were set aside, as it broke up (8 starts). Another learned potential relaxed the lowest again. DFT relaxed 4 of the proposed structures.", "reaction": "3 SiH4(g) → SiH3SiHSiH3* + 2.5 H2(g)", "its_energy_eV": {"covered": {"rev-vdW-DF2": -1.26, "r²SCAN+rVV10": -1.35, "optB88-vdW": -1.21, "RPBE": -0.08, "range": "1.27 eV, 130% of their mean size (0.14 eV without RPBE)", "signs": "agree"}, "clean": {"rev-vdW-DF2": -1.52, "r²SCAN+rVV10": -1.9, "optB88-vdW": -1.25, "RPBE": -0.5}}, "rise_from_the_clean_face_eV": {"rev-vdW-DF2": 0.26, "r²SCAN+rVV10": 0.55, "optB88-vdW": 0.04, "RPBE": 0.42, "range": "0.51 eV, 161% of their mean size (0.51 eV without RPBE)", "signs": "agree"}, "in_rev-vdW-DF2": {"bonded": "Si to 1 Co and 2 Si", "bonded_on_the_clean_face": "Si to 1 Co and 1 Si (×2); H to 1 Co and 1 Si", "bonds_to_the_slab_Å": {"Si5–Co(s)": [2.36], "Si5–Si(s)": [2.83, 2.85]}, "own_bonds_Å": {"Si1–H2": 1.5, "Si1–H3": 1.5, "Si1–H4": 1.5, "Si1–Si5": 2.38, "Si5–H6": 1.52, "Si5–Si7": 2.38, "Si7–H8": 1.5, "Si7–H9": 1.5, "Si7–H10": 1.5}, "bader_charge_e": -0.09, "bader_charges_e": {"Si1": 1.85, "Si5": 0.75, "Si7": 1.85}, "work_function_eV": {"the_layer_alone": 4.18, "with_it": 4.44}, "wavenumbers_cm-1": "45 47 67 110 117 127 143 183 207 383 389 424 460 479 514 645 692 815 835 893 902 905 911 1999 2098 2105 2111 2119 2124 2131", "to_the_nearest_spectators_Å": ["Si1–H(l) 3.20"], "structure_Å": "Si1 0.00 0.00 3.10; H2 0.02 1.45 2.72; H3 -1.42 -0.47 3.11; H4 0.50 -0.10 4.52; Si5 1.41 -1.37 1.76; H6 0.93 -2.72 2.27; Si7 3.37 -1.03 3.08; H8 4.66 -1.50 2.48; H9 3.16 -1.78 4.36; H10 3.53 0.42 3.43; Co(s) 1.46 -1.22 -0.59; Si(s) 2.57 -3.14 -0.12; Si(s) -0.77 -1.22 -0.06; H(l) -2.89 1.31 2.73"}, "notes": ["Some of the clean face's values are from a cell of another width."], "doubts": ["Some of these results are doubtful; see the notes after them."], "notes_on_the_results": {"doubts": ["SiH3SiHSiH3* has a pose 0.27 eV lower in rev-vdW-DF2 that counts as broken, though its Si–H distance is only 2.11 Å, so its energy depends on where a bond is taken to end.", "In rev-vdW-DF2 2 of 4 starts of SiH3SiHSiH3* didn't stay as they were. The lowest of those became SiH3SiHSiH2* + H*, 0.27 eV below the given state, which may be short-lived.", "SiH3SiHSiH3* on the clean face is 0.40 eV higher in rev-vdW-DF2 in the lowest pose found with no bond past the usual limit.", "In rev-vdW-DF2 1 of 6 starts of SiH3SiHSiH3* on the clean face didn't stay as they were. The lowest of those became SiH3SiHSiH2* + H*, 0.01 eV below the given state, which may be short-lived."]}, "run_times": ["a search for a fragment's layers with the learned potential PET-MAD (274 atoms): 5,647 s on 16 vCPUs (AMD EPYC).", "anneals by molecular dynamics, and relaxations with a learned potential, and not DFT (170 atoms): 119 s on one shared H100.", "relaxations with a learned potential, and not DFT, 2 runs (170 to 180 atoms): 2 s each on one shared H100.", "rev-vdW-DF2 relaxation of a slab in our DFT code, 9 runs (170 to 180 atoms): 263 to 876 s each on 16 vCPUs (AMD EPYC, Intel Xeon).", "rev-vdW-DF2 single point on a slab in our DFT code, with a search for lower electronic states, 4 runs (170 to 180 atoms): 102 to 1,273 s each on 16 vCPUs (AMD EPYC, Intel Xeon).", "a search for a fragment's poses with the learned potential PET-MAD (154 atoms): 674 s on 16 vCPUs (AMD EPYC).", "a search for a fragment's poses among spectators with the learned potential PET-MAD (180 atoms): 896 s on 16 vCPUs (Intel Xeon).", "r²SCAN+rVV10 single point on a slab in our DFT code, with a search for lower electronic states, 2 runs (170 to 180 atoms): 451 to 453 s each on 16 vCPUs (Intel Xeon).", "optB88-vdW single point on a slab in our DFT code, with a search for lower electronic states, 2 runs (170 to 180 atoms): 130 to 180 s each on 16 vCPUs (AMD EPYC, Intel Xeon).", "RPBE single point on a slab in our DFT code, with a search for lower electronic states, 2 runs (170 to 180 atoms): 61 to 85 s each on 16 vCPUs (AMD EPYC).", "rev-vdW-DF2 force constants of an adsorbate by finite differences in our DFT code, 2 runs (180 atoms): 693 to 1,351 s each on 16 vCPUs (AMD EPYC, Intel Xeon)."]}